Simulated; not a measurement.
{"formula": "SrYCuSe2S", "space_group": "Cmcm", "property": "band gap under pressure", "method": {"name": "r²SCAN, from cells of slightly less and more volume with the shape and atoms relaxed, at 0 K", "program": "dft", "known_error": "In our tests of r²SCAN on nine mostly stiff crystals without moments, the gap's dE/d ln V was on average 1.0 eV from the measured one and its dE/dP 7 meV per GPa, though a soft crystal's error per GPa can be many times that."}, "notes": ["The remaining notes are on the crystal's structure and ground state.", "r²SCAN puts Cu's and Ag's filled d levels too high, so such a compound's gap is typically 0.6 to 1.1 eV too narrow, and can close."], "caution": "Some of these results are doubtful; see the notes after them.", "values": {"gap_slope_with_pressure_meV_per_GPa": -28.2, "gap_slope_with_log_volume_eV": 1.62, "least_direct_gap_slope_with_log_volume_eV": 0.28, "hydrostatic_bulk_modulus_GPa": 57.4}, "structure": {"cell": {"a": 4.041, "b": 13.399, "c": 10.32}, "sites": [["Sr", "4c", 0, 0.2613, 0.25], ["Y", "4a", 0, 0, 0], ["Cu", "4c", 0, 0.5253, 0.25], ["Se", "8f", 0, 0.3586, 0.5661], ["S", "4c", 0, 0.9294, 0.25]], "relaxed_in": "r²SCAN", "starting_structure": "a calculated one from the Open Quantum Materials Database"}, "ground_state": {"method": "r²SCAN", "program": "dft", "energy_above_hull_meV_per_atom": 0, "band_gap_eV": 1.36, "magnetic_order": "none"}, "notes_on_the_results": {"notes": ["With 2% less and more volume (steps of 0.02 in ln V), and the shape and atoms relaxed, the pressure changes by +1.21 and −1.09 GPa, which is a bulk modulus of 57.4 GPa. Each 1% of volume changes a by 0.28%, b by 0.41% and c by 0.31%.", "The r²SCAN gap changes by −33 meV when squeezed and by +32 meV when stretched, so dE/d ln V is 1.62 eV and dE/dP is −28.2 meV per GPa.", "The least direct gap changes by −5 meV when squeezed and by +6 meV when stretched, so its dE/d ln V is 0.28 eV and its dE/dP is −4.9 meV per GPa.", "A slope of under 1 eV in the volume is within the method's error, so even its sign is unsure."]}, "run_times": {"this_property": ["r²SCAN relaxation in a fixed cell, 6 runs (12 atoms, 144 k-points): from 11 s (1 step) to 33 s (4 steps) on 16 vCPUs (AMD EPYC), summing to 2.1 min.", "r²SCAN single point with band energies, 3 runs (12 atoms, 48 k-points, bands at 31 k-points): 20 to 22 s each on 4 vCPUs (AMD EPYC), summing to 63 s.", "Together these used 38 vCPU-minutes."]}}